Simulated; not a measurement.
{"formula": "PaOTeBr", "space_group": "R3m", "property": "effective masses", "method": {"name": "r²SCAN+rVV10 without spin–orbit coupling or phonons, as the bare bands' conductivity masses, averaged over each edge's carriers at 300 K", "program": "The DFT code and BoltzTraP2 26.3.1"}, "notes": ["A carrier's mass is the harmonic mean over directions.", "The distance to the next band is the least at one k-point, among the states within 0.1 eV of the edge.", "In reality an actinide's 5f bands are much changed by spin–orbit coupling and by correlation, which are left out, so the figures for any edge that is made of them are only a rough guide.", "Coordinates of k are in the reciprocal axes of the conventional cell.", "The remaining notes are on the crystal's structure and ground state.", "Few compounds of Pa have been made, so a missing competing phase is likelier than usual.", "The ground state's two gaps alone don't show whether spin–orbit coupling has inverted the bands.", "Where empty 5f levels set the gap, that in r²SCAN+rVV10 can be far narrower than a hybrid functional's, and we haven't tested it against measurement.", "With spin–orbit coupling a gap in r²SCAN+rVV10 is usually too narrow, unless the bands are inverted, so it needn't be nearer the real one than the gap without."], "caution": "Some of these results are doubtful; see the notes after them.", "structure": {"cell": {"a": 3.882, "c": 22.617}, "sites": [["Pa", "3a", 0, 0, 0], ["O", "3a", 0, 0, 0.3269], ["Te", "3a", 0, 0, 0.7615], ["Br", "3a", 0, 0, 0.5712]], "relaxed_in": "r²SCAN+rVV10", "starting_structure": "a calculated one from the Alexandria database"}, "values": {"electron_mass_mₑ": 4.2, "electron_masses_by_direction_mₑ": {"in the ab plane": 9.0, "along c": 2.1}, "electron_density_of_states_mass_mₑ": 11, "effective_density_of_conduction_states_at_300_K_per_cm3": 8.8e+20, "conduction_bottom_at": "near k = (0, 0.17, 0.15)", "distance_to_the_next_conduction_band_eV": 0.37, "hole_mass_mₑ": 1.4, "hole_masses_by_direction_mₑ": {"in the ab plane": 1.0, "along c": 6.6}, "hole_density_of_states_mass_mₑ": 3.0, "effective_density_of_valence_states_at_300_K_per_cm3": 1.3e+20, "valence_top_at": "Γ", "distance_to_the_next_valence_band_eV": 0.0}, "ground_state": {"method": "r²SCAN+rVV10", "program": "dft", "energy_above_hull_meV_per_atom": 11, "magnetic_order": "none"}, "notes_on_the_results": {"notes": ["Two bands meet at the valence top, to within 5 meV.", "HSE06 puts the conduction bottom at Γ, so the electrons' masses may differ from these.", "Spin–orbit coupling may invert these bands, which would make these masses false.", "The gap of these bands, 0.47 eV, is well under HSE06's with spin–orbit coupling, 0.79, so their edges may be other states than the real ones, or have other shapes."], "on_the_method": {"known_error": "We have no test on bands as narrow as its electrons', whose masses depend strongly on the functional, and whose real carriers often hop as small polarons."}}, "run_times": {"this_property": ["r²SCAN+rVV10 single point with band energies, 7 runs (4 atoms, 256 k-points): from 9 s (bands at 2 k-points) to 29 s (bands at 320 k-points) on 4 vCPUs (Intel Xeon), summing to 2.1 min.", "BoltzTraP2, band interpolation and Boltzmann transport (4 atoms, 5 bands, 537 irreducible k-points): 28 s on 4 vCPUs (AMD EPYC).", "Together these used 10 vCPU-minutes."]}}